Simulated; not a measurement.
{"formula": "Ti2RhPt", "space_group": "C2/m", "property": "relaxed structure and formation energy", "method": {"name": "r²SCAN", "program": "dft", "known_error": "On alloys and other crystals with few anions or none in our tests, it missed measured formation enthalpies by 0.05 eV per atom and volumes by 1.5% on average. Its competing phases and elements may have used any of our builds. Put on one zero, their energies agreed within 0.13 meV per atom in nine of ten, but about one magnetic run in fifty ended in another state."}, "notes": ["A learned potential took the relaxation's first steps, and DFT finished it. No distortion of lower symmetry was looked for, except any that an order of spins or orbitals brings, so the crystal may be unstable against one.", "The values with spin–orbit coupling rest on a further run, with no atom moved and the spins started along c. All the others leave it out.", "The hull is built from a list of measured and predicted phases of these elements, in the same method. Most of those were relaxed by a learned potential and then loosely by DFT, which in a few left the potential's cell as it was.", "In our tests the cohesive energies of 22 transition metals missed by 0.4 eV per atom on average, and a compound carries its elements' errors in proportion.", "The states at the Fermi level are averaged over about 0.1 eV.", "The formation energy is relative to ω-Ti (lower in r²SCAN than its usual form), fcc Rh and fcc Pt.", "Our list of phases has no other structure of this formula, so none was compared.", "r²SCAN can give a metal moments that are too large, or that the real one lacks, and can choose the wrong order."], "structure": {"cell": {"a": 9.328, "b": 5.718, "c": 4.663, "beta": 104.27}, "sites": [["Ti", "8j", 0.1251, 0.2483, 0.2514], ["Rh", "4i", 0.1245, 0, 0.7532], ["Pt", "4i", 0.3748, 0, 0.2495]], "relaxed_in": "r²SCAN", "before_relaxation": {"source": "a calculated one from the Alexandria database", "space_group": "C2/m", "cell": {"a": 9.359, "b": 5.742, "c": 4.682, "beta": 103.81}, "sites": [["Ti", "8j", 0.125, 0.2486, 0.2507], ["Rh", "4i", 0.1248, 0, 0.7526], ["Pt", "4i", 0.3748, 0, 0.2503]]}}, "values": {"formation_energy_eV_per_atom": -0.885, "energy_above_hull_meV_per_atom": 25, "cohesive_energy_eV_per_atom": 6.01, "band_gap_eV": 0.0, "states_at_fermi_level_per_eV_per_atom": 0.77, "unenhanced_sommerfeld_coefficient_mJ_per_K2_per_mol_of_atoms": 1.81, "density_g_per_cm3": 10.85, "volume_Å3_per_atom": 15.07, "magnetic_order": "antiferromagnetic", "kind_of_order_is_decided_in_this_method": true, "net_moment_μB_per_formula_unit": 0.0, "formation_energy_with_spin_orbit_eV_per_atom": -0.882, "band_gap_with_spin_orbit_eV": 0.0, "states_at_fermi_level_with_spin_orbit_per_eV_per_atom": 0.78, "dimensions_of_bonding": 3, "is_polar": false, "nearest_neighbours_Å": {"Ti–Rh": 2.72, "Ti–Pt": 2.73}, "neighbours": {"Ti": "4 Rh (2 at 2.72, 1 at 2.74 and 1 at 2.75 Å), 4 Pt (1 at 2.73 and 3 at 2.74 Å) and 4 Ti at 2.84 to 2.88 Å [cuboctahedron]", "Rh": "8 Ti (4 at 2.72, 2 at 2.74 and 2 at 2.75 Å), 3 Pt (1 at 2.85 and 2 at 2.86 Å) and 1 Rh at 2.88 Å [cuboctahedron]", "Pt": "8 Ti (2 at 2.73 and 6 at 2.74 Å), 3 Rh (1 at 2.85 and 2 at 2.86 Å) and 1 Pt at 2.87 Å [cuboctahedron]"}, "lowest_mixture_of_other_formulas": [{"formula": "TiRh", "space_group": "Cmcm", "share_of_atoms": 0.5, "formation_energy_eV_per_atom": -0.814, "structure_is_by_analogy": true}, {"formula": "TiPt", "space_group": "P2_1/m", "share_of_atoms": 0.5, "formation_energy_eV_per_atom": -1.005, "structure_is_by_analogy": true}], "energy_above_that_mixture_meV_per_atom": 25}, "run_times": {"relaxation_and_ground_state": ["The learned potential PET-MAD, first guess at the structure, which DFT may not use (8 atoms): 14 s on 4 vCPUs (Intel Xeon).", "r²SCAN single point, 7 runs (8 atoms): from 10 s (297 k-points, light settings) to 49 s (297 k-points, spin-polarised, light settings) on 4 vCPUs (AMD EPYC), summing to 2.3 min.", "r²SCAN single point, 12 runs (spin-polarised): from 10 s (16 atoms, 144 k-points, light settings) to 44 s (16 atoms, 500 k-points) on 16 vCPUs, summing to 3.8 min.", "r²SCAN relaxation, 3 runs (8 atoms, spin-polarised): from 23 s (324 k-points, 6 steps) to 40 s (1,000 k-points, 4 steps) on 16 vCPUs, summing to 99 s.", "r²SCAN single point (8 atoms, 297 k-points, spin-polarised, light settings): 3.2 min on 4 vCPUs (AMD EPYC).", "r²SCAN single point, 5 runs (spin-polarised, light settings): from 17 s to 58 s (both of those: 16 atoms, 144 k-points) on 16 vCPUs (AMD EPYC), summing to 3.4 min.", "r²SCAN single point with band energies (16 atoms, 500 k-points, bands at 242 k-points, spin-polarised): 63 s on 16 vCPUs (AMD EPYC).", "r²SCAN single point with density of states (16 atoms, 100 k-points, 800-point k-mesh for the density of states, spin-polarised): 25 s on 16 vCPUs (AMD EPYC).", "r²SCAN+SOC single point with density of states (16 atoms, 100 k-points, 800-point k-mesh for the density of states): 1.9 min on 16 vCPUs (AMD EPYC).", "Together these used 3.7 vCPU-hours."]}}